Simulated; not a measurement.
{"title": "The residual resistivity of amorphous HfSi2", "composition, at.%": {"Hf": 33.3, "Si": 66.7}, "the perfect crystal": "HfSi2 (C49), Cmcm (63)", "series": ["The residual resistivity of amorphous Hf–Si", "The residual resistivity of HfSi2 (C49) as it loses its order", "The residual resistivity of amorphous silicides"], "method": "The Kubo–Greenwood formula, summed by our own script on the levels and velocities of plane-wave PAW DFT in VASP 6.6.1, in r²SCAN, PBEsol and LDA, all on structures that PBEsol relaxed at 400 eV on 2×2×2 k-points. Each method has one self-consistent run on each cell, on 8 other inequivalent k-points, at 400 eV, with a Gaussian smearing of 0.1 eV and the PBE PAW datasets Si and Hf_pv. The runs have no spin, and no moments were tried. A periodic cell conducts perfectly by itself, so each one's conductivity, as a mean over directions, was summed with an added scattering rate η of 0.1 to 0.5 eV (a Lorentzian's half width), and fitted to 1/(ρ + aη) + cη. The result is the cells' mean ρ, and the extrapolation is our own. The atoms are at rest, so it leaves out phonons, as well as grain boundaries, surfaces, spin–orbit coupling and localisation beyond the cell.", "structures found by": "Three glasses of 141 atoms in a cube were quenched on the learned potential PET-MAD-XS, which has no spin, with every mass set to 40 u. Each random packing was held at 4200 K for 4 ps, cooled to 1260 K at a fixed volume, in 20 ps, and then further at zero pressure. The learned potential PET-MAD relaxed its atoms, and PBEsol then relaxed those and its volume. That is a far faster quench than any real one, and a deposited film may be less dense, differently ordered, partly crystalline or of several phases.", "our tests": "We haven't tested the size of the glass's cell, or the speed of its quench.", "lab check": "This method missed its lab check on glasses. r²SCAN (or PBEsol, for one with moments) was off by a factor of 1.5 on average, where our limit for passing is 1.35, against the measured resistivities of 14 amorphous alloys of transition metals with Si, Al or N. It was too low for 12 of them, and sevenfold too low for the richest in Si. It also put two of Ti with Si in the wrong order, among three pairs that differ only in composition. All were of two elements, only one had N, and none had Cu, Ru, Rh, Ir, B, C, O or two transition metals.", "doubts": ["In our lab check, glasses with 65% of Si or more came out too low, by up to sevenfold."], "results": {"r²SCAN": {"the residual resistivity, in µΩ·cm": 163, "the same from each cell alone, µΩ·cm": [166, 168, 154], "the same from η of 0.2 to 0.6 eV, µΩ·cm": 161, "states at the Fermi level, per eV and atom": 0.37, "the perfect crystal's states there": 0.21, "energy over the perfect crystal, eV per atom": 0.303}, "PBEsol": {"the residual resistivity, in µΩ·cm": 156, "the same from each cell alone, µΩ·cm": [160, 160, 148], "the same from η of 0.2 to 0.6 eV, µΩ·cm": 154, "states at the Fermi level, per eV and atom": 0.41, "the perfect crystal's states there": 0.23, "energy over the perfect crystal, eV per atom": 0.288}, "LDA": {"the residual resistivity, in µΩ·cm": 157, "the same from each cell alone, µΩ·cm": [161, 160, 149], "the same from η of 0.2 to 0.6 eV, µΩ·cm": 155, "states at the Fermi level, per eV and atom": 0.41, "the perfect crystal's states there": 0.23, "energy over the perfect crystal, eV per atom": 0.299}}, "the methods' range, as % of their mean": 4, "each element's rough share of the states at the Fermi level within the atoms' spheres, in r²SCAN, %": {"Hf": 69, "Si": 31}, "the relaxed cells, in PBEsol": {"density, g/cm³": 7.9, "the perfect crystal's density, g/cm³": 8.17, "swelling over the perfect crystal with as many atoms, % by volume (unsure by 0.5 points or more)": 3.5, "shortest and typical distance from an atom of the first element to the nearest of the second, Å": {"Hf–Hf": [2.89, 3.16], "Hf–Si": [2.55, 2.65], "Si–Si": [2.28, 2.42]}}, "the first cell": {"vectors, Å": [[13.227, 0.0, 0.0], [0.0, 13.227, 0.0], [0.0, 0.0, 13.227]], "atoms, Å": [["Si", 8.54, 5.02, 1.98], ["Si", 9.52, 7.81, 9.09], ["Si", 1.21, 1.33, 0.21], ["Si", 11.72, 9.09, 8.49], ["Si", 7.06, 11.49, 9.15], ["Si", 0.07, 0.25, 4.14], ["Si", 10.52, 4.75, 12.68], ["Si", 8.26, 7.32, 1.16], ["Si", 11.11, 2.23, 8.92], ["Si", 8.94, 3.02, 12.45], ["Si", 7.43, 0.11, 7.66], ["Si", 3.94, 8.33, 13.1], ["Si", 3.1, 12.97, 8.06], ["Si", 11.93, 7.26, 10.17], ["Si", 11.7, 10.97, 2.95], ["Si", 2.95, 2.45, 3.79], ["Si", 0.26, 1.38, 8.51], ["Si", 11.02, 9.6, 6.14], ["Si", 1.74, 13.19, 2.22], ["Si", 6.14, 5.38, 5.51], ["Si", 0.55, 10.18, 7.76], ["Si", 6.99, 10.97, 4.04], ["Si", 10.16, 0.58, 10.37], ["Si", 4.48, 3.94, 7.52], ["Si", 7.69, 5.46, 12.66], ["Si", 10.64, 3.3, 4.46], ["Si", 8.77, 11.61, 10.83], ["Si", 7.97, 6.17, 10.07], ["Si", 6.56, 3.76, 11.08], ["Si", 12.04, 12.22, 7.9], ["Si", 0.76, 12.26, 12.54], ["Si", 3.51, 2.01, 8.82], ["Si", 10.44, 1.08, 12.8], ["Si", 9.17, 0.86, 4.91], ["Si", 2.87, 4.34, 5.4], ["Si", 6.23, 7.96, 3.34], ["Si", 10.25, 11.84, 0.05], ["Si", 0.13, 10.05, 11.09], ["Si", 10.83, 4.18, 6.96], ["Si", 4.23, 4.2, 13.04], ["Si", 1.77, 4.75, 3.2], ["Si", 5.63, 9.35, 1.51], ["Si", 12.21, 8.76, 1.98], ["Si", 6.26, 5.14, 3.14], ["Si", 3.0, 8.44, 2.32], ["Si", 1.75, 7.02, 5.52], ["Si", 3.73, 6.21, 11.49], ["Si", 5.79, 1.98, 3.04], ["Si", 2.02, 1.41, 10.66], ["Si", 8.78, 5.08, 6.1], ["Si", 11.18, 1.09, 3.51], ["Si", 0.02, 10.5, 4.97], ["Si", 12.41, 2.74, 0.14], ["Si", 9.93, 0.22, 7.64], ["Si", 2.21, 11.77, 4.37], ["Si", 3.84, 12.79, 0.03], ["Si", 13.04, 3.5, 9.95], ["Si", 2.09, 9.51, 9.51], ["Si", 5.93, 0.84, 0.14], ["Si", 6.16, 2.87, 6.03], ["Si", 4.01, 0.15, 3.8], ["Si", 6.1, 7.22, 11.62], ["Si", 1.95, 9.16, 4.35], ["Si", 7.56, 10.6, 1.01], ["Si", 4.46, 12.01, 6.38], ["Si", 3.52, 12.75, 10.91], ["Si", 12.59, 5.16, 8.11], ["Si", 0.19, 5.2, 0.89], ["Si", 8.18, 9.59, 12.21], ["Si", 8.66, 9.41, 3.48], ["Si", 12.8, 8.02, 5.47], ["Si", 5.3, 8.27, 5.61], ["Si", 1.24, 8.48, 0.5], ["Si", 8.74, 2.84, 9.82], ["Si", 1.15, 2.11, 5.4], ["Si", 4.23, 4.37, 2.19], ["Si", 3.67, 10.8, 1.36], ["Si", 8.05, 12.95, 0.41], ["Si", 11.32, 6.55, 4.18], ["Si", 12.64, 5.34, 11.61], ["Si", 4.97, 9.35, 11.2], ["Si", 5.55, 0.08, 9.71], ["Si", 11.74, 11.93, 10.26], ["Si", 5.17, 8.43, 8.18], ["Si", 8.78, 8.91, 5.86], ["Si", 1.46, 5.37, 9.76], ["Si", 12.08, 4.58, 2.93], ["Si", 8.62, 11.75, 5.66], ["Si", 12.27, 10.54, 0.1], ["Si", 12.07, 7.83, 12.72], ["Si", 8.0, 1.22, 2.48], ["Si", 3.13, 7.33, 9.22], ["Si", 3.47, 4.11, 10.06], ["Si", 7.66, 4.64, 8.23], ["Hf", 3.66, 1.83, 1.37], ["Hf", 0.95, 12.67, 6.51], ["Hf", 0.48, 2.51, 2.6], ["Hf", 0.72, 7.4, 8.0], ["Hf", 2.68, 10.47, 12.07], ["Hf", 5.69, 6.52, 0.95], ["Hf", 2.67, 6.17, 0.87], ["Hf", 11.19, 12.15, 5.39], ["Hf", 11.82, 1.73, 6.29], ["Hf", 1.29, 7.51, 11.3], ["Hf", 9.51, 7.22, 11.89], ["Hf", 4.44, 10.88, 9.16], ["Hf", 7.37, 7.2, 7.24], ["Hf", 9.58, 10.78, 8.12], ["Hf", 7.69, 0.95, 11.33], ["Hf", 9.88, 9.34, 1.09], ["Hf", 6.17, 11.63, 11.89], ["Hf", 6.5, 0.29, 5.07], ["Hf", 10.2, 2.91, 1.68], ["Hf", 4.42, 10.28, 3.93], ["Hf", 1.15, 12.21, 9.7], ["Hf", 1.08, 10.57, 2.07], ["Hf", 3.89, 6.41, 6.88], ["Hf", 1.57, 3.72, 12.21], ["Hf", 10.9, 6.42, 1.5], ["Hf", 13.1, 4.69, 5.44], ["Hf", 4.52, 1.99, 11.46], ["Hf", 8.72, 2.51, 6.99], ["Hf", 10.73, 6.95, 6.8], ["Hf", 10.68, 9.73, 11.08], ["Hf", 3.75, 1.58, 6.2], ["Hf", 3.04, 9.54, 6.79], ["Hf", 6.57, 10.39, 6.75], ["Hf", 0.65, 7.12, 3.07], ["Hf", 7.22, 8.93, 9.87], ["Hf", 5.83, 12.37, 2.09], ["Hf", 8.58, 6.8, 4.02], ["Hf", 7.95, 3.4, 4.1], ["Hf", 6.69, 3.35, 0.7], ["Hf", 12.69, 1.11, 11.24], ["Hf", 12.26, 13.14, 1.29], ["Hf", 9.21, 12.06, 2.74], ["Hf", 6.26, 2.41, 8.76], ["Hf", 3.9, 6.47, 3.87], ["Hf", 1.62, 3.67, 7.72], ["Hf", 10.49, 4.88, 9.83], ["Hf", 5.45, 5.75, 9.36]]}, "run_times": ["melting and quenching, on the learned potential PET-MAD-XS, 3 runs (141 atoms): 510 to 1,053 s each on 4 vCPUs (AMD EPYC, Intel Xeon).", "relaxations with the learned potential PET-MAD, and not DFT, 4 runs (141 to 204 atoms): 19 to 51 s each on 4 vCPUs (AMD EPYC, Intel Xeon).", "PBEsol relaxation, in VASP, 7 runs (141 to 204 atoms): 180 to 4,492 s each on 32 vCPUs (AMD EPYC, Intel Xeon).", "r²SCAN single point with optical matrix elements, in VASP, 6 runs (141 to 204 atoms): 1,069 to 3,118 s each on 32 vCPUs (AMD EPYC, Intel Xeon).", "PBEsol single point with optical matrix elements, in VASP, 6 runs (141 to 204 atoms): 507 to 1,586 s each on 32 vCPUs (AMD EPYC, Intel Xeon).", "LDA single point with optical matrix elements, in VASP, 6 runs (141 to 204 atoms): 441 to 1,550 s each on 32 vCPUs (AMD EPYC)."]}